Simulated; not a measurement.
{"step": "Al(CH3)3I* → Al(CH3)3* + I*", "face": "Cu(111)", "about": "Part of a network of reactions for the thermal atomic layer deposition of Cu on itself. The slab was cut from the crystal at rev-vdW-DF2's lattice (a = 3.608 Å), and is 6.2 Å thick, with its lowest 50% of atoms held. In rev-vdW-DF2's tests of this slab with Cl, CO and an adatom, a finer k-mesh than the energies' moved an energy of adsorption by up to 0.02 eV (1.4%), a wider cell (where the site was the same) by 0.03 eV (2.2%), and more held layers by 0.04 eV (3.0%), where the percentages are of those energies' mean size.", "method": "Plane-wave PAW DFT in our DFT code. rev-vdW-DF2 made the structures and vibrations, from starts that learned potentials proposed, and r²SCAN+rVV10, optB88-vdW and RPBE are single points on those structures. optB88-vdW is close kin to rev-vdW-DF2, so their agreement shows little, and RPBE has no dispersion, so it binds large fragments too weakly. A star marks what is adsorbed. Each fragment is alone in its cell on a clean face, where a film that grows is crowded and rough. Energies are electronic, with no zero-point energy unless they say so. The slab is Cu64, with its lowest 32 atoms held, in a cell of 0.90 nm² by 25 Å, with a dipole correction. Its k-mesh is 2×2 shifted for structures and 4×4 shifted for energies, which are extrapolated from a Gaussian smearing of 0.2 eV. Each energy had a search for lower electronic states. rev-vdW-DF2's also tested for a magnet, and the other methods have spin only where it found one. Wavenumbers are with the slab held still, so by the reduced mass the stretch of a bond to one of its atoms is too low, by up to about half where that atom is much the lighter. Reactants and products are each at their lowest found, and apart, from runs that aren't among those timed here. For a metal complex that any cycle doses, a whole silane, H2, O2, O3 and N2O, that is only among the forms in which it lands from the gas. Atoms count as bonded within 1.22 times the sum of their covalent radii plus 0.1 Å, and hollows of different stacking aren't told apart.", "search": "The learned potential PET-MAD began 18 scans and 40 guesses with the bonds half made, and refined the lowest, which it also tried at 24 other places. Another learned potential climbed from 32 copies of the lowest tops. DFT tried 3 of the lowest paths, and a lower one may exist. Moves between sites and conformers are taken to be faster than the step. One calculator jumped between all these structures, which is the likely cause of any warning on its trajectory's energy.", "known_errors": ["Against 15 barriers of small molecules on Ru, Rh, Ir and NiAl, derived from measurements (three are those of functionals that match molecular beams, one of them RPBE), the mean absolute error was 0.41 eV (46% of the mean size) in rev-vdW-DF2, 0.50 (55%) in r²SCAN+rVV10, 0.35 (39%) in optB88-vdW and 0.16 (18%) in RPBE. On average rev-vdW-DF2 put the 7 from the gas 0.56 eV (77%) too low, the 5 splittings on the surface 0.29 eV (31%) too low and the 3 recombinations 0.28 eV (22%) too high. In rev-vdW-DF2, 29 differences between them of over 0.2 eV (0.87 on average) were 58% off, and 86% had the right sign. So rev-vdW-DF2 missed our pass mark (0.2 eV and 25%, with differences under 50% off and 85% right in sign). RPBE met it. Trends between faces are barely tested. No measured case had a halogen, a precursor or a large ligand, or was on Mo or a silicide.", "In all 26 whole reactions that were checked against tabulated enthalpies (of metal halides, carbonyls and RuO₄), all four methods put the way from the gaseous precursor to the film too far uphill, by a mean 1.6 to 1.9 eV a molecule (47% to 57% of the mean size). Their spread doesn't show this error, and how it's shared among the steps is unknown.", "A random 162 steps were searched again on PET-MAD alone, about three times as hard and from another seed. In rev-vdW-DF2 its top was over 0.1 eV lower (about 14% of a typical barrier) in 24, and that much higher in 11. Only 10 of the lower ones were converged saddles that lead to the products, and those were at most 0.5 eV lower.", "As a test of the program alone, VASP made r²SCAN+rVV10 single points on the same structures for 1099 steps of smaller fragments without spin. Its barriers differed from our DFT code's by a mean 0.004 eV (0.6% of their mean size), and by at most 0.03."], "outcome": "On the lowest proposed path DFT couldn't converge this step's saddle, so the barrier is only an estimate, which may be too high or too low. The top is no stationary point: DFT relaxed it with its reacting coordinates held where PET-MAD's path was highest, and with springs on any other bond within the adsorbate that was about to part. ", "reaction_energy_eV": {"rev-vdW-DF2": -0.28, "r²SCAN+rVV10": -0.44, "optB88-vdW": -0.22, "RPBE": 0.02, "range": "0.46 eV, 192% of their mean size (0.22 eV without RPBE)", "signs": "too near zero to tell"}, "in_rev-vdW-DF2": {"apart": {"Al(CH3)3I*": "I to 3 Cu", "Al(CH3)3*": "Al to 3 Cu", "I*": "I to 3 Cu"}, "at_the_top": {"bonds_to_the_slab_Å": {"I14–Cu(s)": [2.67, 2.69, 2.75]}, "own_bonds_Å": {"Al1–C2": 1.98, "Al1–C6": 1.97, "Al1–C10": 1.97}, "bader_charge_e": -0.31, "bader_charges_e": {"Al1": 2.24, "C2": -0.72, "C6": -0.73, "C10": -0.73, "I14": -0.28}, "work_function_eV": {"clean": 5.02, "with_it": 4.76}, "d_band_centre_of_the_bonded_atoms_when_clean_eV": -2.44, "largest_move_of_a_slab_atom_Å": 0.07, "wavenumbers_cm-1": "30i 4 22 31 38 44 55 65 82 107 122 123 162 165 179 501 510 548 566 616 630 677 719 723 1148 1162 1182 1365 1380 1381 1390 1401 1405 2857 2900 2922 2935 2969 2969 2976 2986 3017", "structure_Å": "Al1 0.00 0.00 3.86; C2 -1.74 -0.61 3.16; H3 -1.72 -1.64 2.77; H4 -2.13 0.06 2.36; H5 -2.50 -0.60 3.96; C6 0.81 -1.08 5.29; H7 1.85 -0.80 5.53; H8 0.81 -2.16 5.04; H9 0.22 -0.97 6.21; C10 0.66 1.80 3.39; H11 0.88 2.39 4.30; H12 1.61 1.75 2.82; H13 -0.06 2.36 2.78; I14 3.09 -1.34 2.27; Cu(s) 4.49 -2.12 0.03; Cu(s) 3.20 0.15 0.03; Cu(s) 1.88 -2.13 0.03"}}, "run_times": ["a search for a fragment's poses with the learned potential PET-MAD (78 atoms): 961 s on 16 vCPUs (Intel Xeon).", "a search for a step's saddles with the learned potential PET-MAD (78 atoms): 1,420 s on 16 vCPUs (Intel Xeon).", "rev-vdW-DF2 search for a saddle and its ends in our DFT code, with the learned potential PET-MAD choosing the steps (78 atoms): 1,244 s on 16 vCPUs (AMD EPYC).", "rev-vdW-DF2 relaxation of a slab in our DFT code (64 atoms): 33 s on 16 vCPUs (AMD EPYC).", "rev-vdW-DF2 single point on a slab in our DFT code, with a search for lower electronic states, 3 runs (64 to 78 atoms): 22 to 364 s each on 16 vCPUs (AMD EPYC).", "r²SCAN+rVV10 single point on a slab in our DFT code, with a search for lower electronic states, 2 runs (64 to 78 atoms): 210 to 509 s each on 16 vCPUs (AMD EPYC, Intel Xeon).", "optB88-vdW single point on a slab in our DFT code, with a search for lower electronic states, 2 runs (64 to 78 atoms): 73 to 202 s each on 16 vCPUs (AMD EPYC, Intel Xeon).", "RPBE single point on a slab in our DFT code, with a search for lower electronic states, 2 runs (64 to 78 atoms): 50 to 154 s each on 16 vCPUs (AMD EPYC, Intel Xeon).", "searches for saddles and their ends with a learned potential, and not DFT (78 atoms): 13 s on one shared H100.", "rev-vdW-DF2 force constants of an adsorbate by finite differences in our DFT code, 3 runs (78 atoms): 482 to 744 s each on 16 vCPUs (AMD EPYC, Intel Xeon)."]}